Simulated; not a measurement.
{"formula": "AcGeIrO6", "space_group": "P-31c", "property": "Mössbauer parameters", "of": {"nucleus": "193Ir"}, "method": {"name": "r²SCAN", "program": "dft", "known_error": "These runs use the DFT code's usual PAW data, as the ground state did."}, "notes": ["The hyperfine field rests on the calculated magnetic order, leaves out its orbital and dipolar parts, which can be as large, and isn't given as a value. It has hardly been tested at this nucleus, and may be several times off.", "Spin–orbit coupling is left out, which can move the gradients at and beside Ir. In our tests it moved some heavy elements' by next to nothing, and Bi's in Bi₂Se₃ by over half.", "The gradients are those of the magnetic state, whose order, uneven filling of the orbitals or slight distortion can give a site a gradient or an asymmetry that the structure's symmetry forbids.", "The gradient at Ir depends on how its open d shell is filled, which spin–orbit coupling, left out here, can change. In our tests on four salts of Fe with nearly degenerate d orbitals, the splittings were mostly 1.6 to 3 times too large.", "The remaining notes are on the crystal's structure and ground state.", "The ground state's two gaps alone don't show whether spin–orbit coupling has inverted the bands.", "With spin–orbit coupling a gap in r²SCAN is usually too narrow, unless the bands are inverted, so it needn't be nearer the real one than the gap without.", "The magnetic orders were compared without spin–orbit coupling, which is strong on Ir, and can change which is lowest.", "r²SCAN can choose the wrong magnetic order, or give one to a crystal that really has none."], "caution": "The crystal's structure or ground state is in some doubt; see the notes after the results.", "structure": {"cell": {"a": 5.138, "c": 10.731}, "sites": [["Ac", "2b", 0, 0, 0], ["Ge", "2c", "1/3", "2/3", 0.25], ["Ir", "2d", "2/3", "1/3", 0.25], ["O", "12i", 0.0091, 0.386, 0.1497]], "relaxed_in": "r²SCAN", "starting_structure": "a calculated one from the Alexandria database"}, "values": {"sites": {"Ir": {"isomer_shift_mm_per_s": -0.07, "quadrupole_splitting_mm_per_s": -5.27, "Vzz_1e21_V_per_m2": -34.2, "asymmetry": 0, "Vzz_axis": "along c", "contact_hyperfine_field_T": null}}}, "ground_state": {"method": "r²SCAN", "program": "dft", "energy_above_hull_meV_per_atom": 15, "magnetic_order": "antiferromagnetic"}, "notes_on_the_results": {"notes": ["The parameters are for atoms at rest. Velocities are for the γ ray of 73 keV. The splitting has the sign of eQVzz, for the ground level's tabulated quadrupole moment Q of +751 mb (Stone, IAEA, INDC(NDS)-0833, 2021).", "At Ir the calculation gives a contact hyperfine field of size 69.1 T.", "By Löwdin's projections in the DFT code, Ir's d orbitals hold 6.74 electrons, and dxy + dx²−y² − (dxz + dyz)/2 − dz² is −0.45, with z along the axis of Vzz. These counts move charge from anions to cations, so they compare only between sites with like neighbours, and to about 0.03 electron. A positive imbalance makes Vzz more positive, but uneven p orbitals, which aren't counted, often outweigh it.", "The isomer shift is against Ir metal, from the density at the nucleus by a straight line that is fitted to the measured shifts of 7 sites. So few sites make the known error itself unsure, and five of them are complex ions, which we calculated in salts of our own choice.", "The remaining notes are on the crystal's structure and ground state.", "Without a U, the gap in r²SCAN of a compound with moments on an open d shell can be several times too narrow.", "By the formula's charges, its Ir has four 5d electrons, and in an octahedron spin–orbit coupling usually leaves such an ion with no moment (J = 0). So the real crystal may well have no moments on Ir, and no order of them. In our tests K₂OsBr₆ and Ba₂YIrO₆ kept their moments even with the coupling, though both are really non-magnetic (Warzanowski et al., doi:10.1103/PhysRevB.108.125120, 2023; and Hammerath et al., arXiv:1707.06027, 2017)."]}, "run_times": {"this_property": ["r²SCAN single point with electric field gradients (18 atoms, 256 k-points, spin-polarised): 66 s on 4 vCPUs (Intel Xeon).", "r²SCAN single point (18 atoms, 256 k-points, spin-polarised): 51 s on 16 vCPUs (Intel Xeon).", "Together these used 18 vCPU-minutes."]}}